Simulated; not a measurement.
{"formula": "C5H6N4O4", "space_group": "P2_1/c", "property": "orbital make-up of the electronic states", "method": {"name": "r²SCAN+rVV10, with Löwdin's projections of the states", "program": "our DFT code", "known_error": "In our tests on 61 crystals, our DFT code and VASP agreed within 0.05 eV on a centre and 1 point on a share nine times in ten, but another choice of orbitals often changes a share by 10 to 60% of itself, and typically moves a centre by 0.1 eV, or by 0.3 for an early metal's d and 0.7 for a metal's p."}, "notes": ["Our DFT code projects the states on free atoms' orbitals, made orthogonal by Löwdin's method, and our own script averages over energy, so counts and shares are approximate.", "A shell's centre is the mean energy of the middle 80% of its filled states, over all its element's atoms, and its marks are the means around their 10% and 90% points. Its count includes its share of the bonds, so a formally empty shell has one too.", "Energies are from the valence-band top, and states are counted down to −12 eV. A shell may have gaps between its marks, so its centre is a mean and needn't be a level. Weight in a distant band can pull a mark far out, and the centre too.", "The shares of the highest filled and the lowest empty state are means over any states that are degenerate with them. Those within 0.3 eV can differ, since a flatter band nearby can outweigh that state.", "The rest of the states lies in shells that aren't named, such as most elements' outer s, or in no orbital, as between the atoms.", "The remaining notes are on the crystal's structure and ground state.", "In a crystal of molecules, the gap in r²SCAN+rVV10 was typically 35 to 45% narrower than by G₀W₀ in our tests."], "caution": "Some of these results are doubtful; see the notes after them.", "values": {"filled_shells": {"C 2p": {"electrons_per_atom": 2.9, "centre_eV": -4.46, "lower_mark_eV": -9.5, "upper_mark_eV": -1.0}, "H 1s": {"electrons_per_atom": 0.7, "centre_eV": -5.7, "lower_mark_eV": -10.1, "upper_mark_eV": -2.9}, "O 2p": {"electrons_per_atom": 4.4, "centre_eV": -2.58, "lower_mark_eV": -7.6, "upper_mark_eV": -0.2}, "N 2p": {"electrons_per_atom": 2.5, "centre_eV": -5.37, "lower_mark_eV": -9.1, "upper_mark_eV": -0.7}}, "shares_within_0.3_eV_of_the_valence_band_top_percent": {"O 2p": 77, "C 2p": 15, "N 2p": 7, "the rest": 2}, "shares_within_0.3_eV_of_the_conduction_band_bottom_percent": {"O 2p": 54, "N 2p": 37, "C 2p": 5, "the rest": 3}, "shares_of_the_highest_filled_state_percent": {"O 2p": 77, "C 2p": 20, "N 2p": 1, "the rest": 1}, "shares_of_the_lowest_empty_state_percent": {"O 2p": 42, "N 2p": 36, "C 2p": 18, "the rest": 4}}, "structure": {"cell": {"a": 3.604, "b": 14.109, "c": 14.616, "beta": 102.8}, "sites": [["C", "4e", 0.0174, 0.2435, 0.0512], ["C", "4e", 0.0157, 0.1328, 0.4374], ["C", "4e", 0.036, 0.662, 0.9754], ["C", "4e", 0.1229, 0.1803, 0.9897], ["C", "4e", 0.1219, 0.1987, 0.3782], ["H", "4e", 0.0307, 0.5604, 0.0862], ["H", "4e", 0.0256, 0.7187, 0.382], ["H", "4e", 0.1241, 0.6119, 0.9281], ["H", "4e", 0.1702, 0.1055, 0.0033], ["H", "4e", 0.169, 0.1818, 0.3095], ["H", "4e", 0.2552, 0.1605, 0.8623], ["O", "4e", 0.222, 0.5307, 0.3993], ["O", "4e", 0.3757, 0.667, 0.7821], ["O", "4e", 0.3758, 0.5201, 0.8267], ["O", "4e", 0.4446, 0.5977, 0.2891], ["N", "4e", 0.1714, 0.2108, 0.9061], ["N", "4e", 0.3639, 0.5275, 0.3295], ["N", "4e", 0.4242, 0.065, 0.8059], ["N", "4e", 0.4349, 0.5816, 0.772]], "relaxed_in": "r²SCAN+rVV10", "starting_structure": "a measured one from the Crystallography Open Database"}, "ground_state": {"method": "r²SCAN+rVV10", "program": "our DFT code", "energy_above_hull_meV_per_atom": 575, "magnetic_order": "none"}, "notes_on_the_results": {"notes": ["What a shell has below the lowest energy that is counted, as in the 2s bands of N, O and F, is left out, so its count can be short. That limit may run through a band here, so the marks and centres of H 1s may depend on it.", "The remaining notes are on the crystal's structure and ground state.", "Its volume ends 7% smaller than in the measured structure from which it began. The calculation leaves out thermal and zero-point expansion."]}, "run_times": {"this_property": ["Our DFT code, r²SCAN+rVV10 single point with density of states (76 atoms, 63 k-points, 240-point k-mesh for the density of states): 2.9 min on 16 vCPUs (AMD EPYC)."]}}